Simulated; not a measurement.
{"formula": "Sr3Mn2Cu2Sb4", "space_group": "P-3m1", "property": "magnetic ground state among collinear orders", "method": {"name": "r²SCAN+rVV10", "program": "dft", "known_error": "On insulators without a U in our tests, it told rightly whether a magnet has a net moment or is an antiferromagnet in 124 of 135, missed measured ordered moments by 0.4 μB on average, and gave an order to 9 of 22 that really have none. Its competing phases and elements may have used any of our builds. Put on one zero, their energies agreed within 0.13 meV per atom in nine of ten, but about one magnetic run in fifty ended in another state."}, "notes": ["The moments are spins alone, and a site's is that within a sphere whose radius is about 0.4 of its atom's shortest bond.", "The values with spin–orbit coupling rest on a further run, with no atom moved and the spins started along c. All the others leave it out."], "caution": "Some of these results are doubtful; see the notes after them.", "values": {"magnetic_order": "antiferromagnetic", "kind_of_order_is_decided_in_this_method": true, "net_moment_μB_per_formula_unit": 0.0, "site_moments_μB": {"Mn": [4.22, -4.22]}, "with_spin_orbit": {"sizes_of_spin_moments_μB": {"Mn": 4.22}}, "without_it_on_the_same_k_points": {"sizes_of_spin_moments_μB": {"Mn": 4.22}}, "list_of_orders": [{"order": "spins opposed in 2/3 of the Mn–Mn pairs at 3.25 Å, 1/3 at 5.58 Å and 1/3 at 14.89 Å", "energy_meV_per_magnetic_atom": -210}, {"order": "spins opposed in all of the Mn–Mn pairs at 3.25 Å, all at 5.58 Å and all at 14.89 Å", "energy_meV_per_magnetic_atom": -209}, {"order": "the ground state's order (spins opposed in all of the Mn–Mn pairs at 3.25 Å, all at 5.58 Å and none at 14.89 Å)", "energy_meV_per_magnetic_atom": -209}, {"order": "spins opposed in 2/3 of the Mn–Mn pairs at 3.25 Å, none at 5.58 Å and 1/3 at 14.89 Å", "energy_meV_per_magnetic_atom": -204}, {"order": "parallel spins", "energy_meV_per_magnetic_atom": 0}]}, "structure": {"cell": {"a": 4.517, "c": 16.543}, "sites": [["Sr", "1a", 0, 0, 0], ["Sr", "2c", 0, 0, 0.2651], ["Mn", "2d", "1/3", "2/3", 0.4464], ["Cu", "2d", "1/3", "2/3", 0.8662], ["Sb", "2d", "1/3", "2/3", 0.1325], ["Sb", "2d", "1/3", "2/3", 0.61]], "relaxed_in": "r²SCAN+rVV10", "starting_structure": "a calculated one from the Alexandria database"}, "ground_state": {"method": "r²SCAN+rVV10", "program": "dft", "energy_above_hull_meV_per_atom": 1}, "notes_on_the_results": {"notes": ["By their coarse meshes of k-points, the list's energies can be several meV off.", "Spins are opposed in all of the Mn–Mn pairs at 3.15 Å and in none at 4.52 Å. The spins form (001) layers 1.8 to 14.8 Å apart, two up and two down.", "This is the lowest state found from nine collinear starts. The list's distances and energies, per Mn, are from rougher runs with fewer k-points, on the structure relaxed from parallel spins. With the two compared states relaxed and with the full k-points, this state lies 232 meV per Mn below parallel spins. The order that is lowest in the list has no final run to set against this one, so the pattern of the opposed spins is in doubt. The list leaves out further states, from −203 up.", "Calculated moments can open a gap as narrow as this crystal's in one that is really a metal, as r²SCAN's do in TaSe₂, though a real gap may also be wider."]}}